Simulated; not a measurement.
{"formula": "C6H7BrO3", "space_group": "P2_12_12_1", "property": "point defect", "of": {"defect": "Cl on O's site", "site_is_one_of": [["O", "4a", 0.0158, 0.6733, 0.132], ["O", "4a", 0.1795, 0.5268, 0.7352], ["O", "4a", 0.2369, 0.6296, 0.9536]]}, "method": {"name": "HSE06 supercell at one k-point, with the atoms held where r²SCAN+rVV10 left them after a search in PBEsol, and corrected for its size", "program": "VASP 6.6.1, with our DFT code for the band gap and the permittivities, and pydefect 0.10.1 for the correction"}, "notes": ["Charges from +1 to −1 were calculated, in a supercell of 136 atoms whose images lie 10.5 Å apart. There, at one mean-value k-point, away from Γ, VASP relaxed 14 defect structures with PBEsol, and then, with r²SCAN+rVV10, the best at each charge that the defect held. A relaxation stops, often at its first step in the second functional, once it is predicted to gain under 4 meV more in the first or 8 meV in the second, and that gain is counted. One that runs out of steps may have up to 50 meV left. The size correction (after Kumagai and Oba) uses a static permittivity of 3.1 to 4.1 by axis.", "The remaining notes are on the crystal's structure and ground state.", "In a crystal of molecules, the gap in r²SCAN+rVV10 was typically 35 to 45% narrower than by G₀W₀ in our tests."], "caution": "Some of these results are doubtful; see the notes after them.", "values": {"host_band_gap_eV": 5.37, "stable_charges": [1, 0, -1], "transition_levels": [{"charges": "+1/0", "above_valence_band_eV": 1.26, "below_conduction_band_eV": 4.11}, {"charges": "0/-1", "above_valence_band_eV": 2.37, "below_conduction_band_eV": 3.0}]}, "structure": {"cell": {"a": 6.341, "b": 8.372, "c": 12.366}, "sites": [["C", "4a", 0.0235, 0.1794, 0.1755], ["C", "4a", 0.0422, 0.5949, 0.4089], ["C", "4a", 0.1025, 0.4437, 0.8282], ["C", "4a", 0.1147, 0.7229, 0.2307], ["C", "4a", 0.1725, 0.3553, 0.7331], ["C", "4a", 0.2374, 0.4643, 0.9278], ["H", "4a", 0.0653, 0.9589, 0.6573], ["H", "4a", 0.0922, 0.2513, 0.3917], ["H", "4a", 0.0552, 0.3065, 0.6779], ["H", "4a", 0.1363, 0.8533, 0.23], ["H", "4a", 0.1842, 0.2231, 0.1806], ["H", "4a", 0.1672, 0.3969, 0.9949], ["H", "4a", 0.1613, 0.6483, 0.0226], ["O", "4a", 0.0158, 0.6733, 0.132], ["O", "4a", 0.1795, 0.5268, 0.7352], ["O", "4a", 0.2369, 0.6296, 0.9536], ["Br", "4a", 0.1533, 0.0412, 0.9791]], "relaxed_in": "r²SCAN+rVV10", "starting_structure": "a measured one from the Crystallography Open Database"}, "ground_state": {"method": "r²SCAN+rVV10", "program": "our DFT code", "energy_above_hull_meV_per_atom": 347, "magnetic_order": "none"}, "notes_on_the_results": {"notes": ["VASP then ran HSE06 on three of the defect's structures and on the perfect cell, with the atoms held. Those are the states that were stable in r²SCAN or might become so, and the hybrid hasn't tested any other charge. The valence-band top is the perfect cell's highest level, moved by r²SCAN's step from its k-point to the true top, and the gap of 5.4 eV is HSE06's by our DFT code.", "As the Fermi level rises through the gap, the defect's charge goes from +1 to 0, then −1. (+1/0) lies 1.26 eV above the valence-band top and 4.11 eV below the conduction-band bottom. (0/−1) lies 2.37 eV above the valence-band top and 3.00 eV below the conduction-band bottom.", "Counting from the valence-band top, the study from r²SCAN+rVV10's energies, in the same gap, has (+1/0) at 1.04 eV; (0/−1) at 2.35 eV.", "At a charge of +1, it has 2 C at 1.90 Å, where O had 2 C at 1.43 Å, and lies 0.6 Å off the site, and 2 H atoms have moved 1.0 to 1.1 Å away from the defect's site. At a charge of 0, with one unpaired electron and 62% of the atoms' spin on one C, it has 1 C at 1.87 Å, where O had 2 C at 1.43 Å (of which 1 C is now 2.64 Å away), and lies 0.4 Å off the site, and one H atom has moved 1.1 Å away from the defect's site. At a charge of −1, it has 3 H at 2.01 to 2.41 Å, where O had 2 C at 1.43 Å (of which 2 C are now 3.27 to 3.74 Å away), and lies 2.5 Å off the site, and one O atom has moved 1.7 Å off its site.", "At a charge of +1 at least one starting structure didn't settle, or rearranged the whole cell, and is left out. It didn't settle on every site, so a lower one may have been missed.", "At a charge of −1 it has moved so far that it is really an interstitial beside a vacancy. Only the nearest neighbours are listed, so longer bonds may be left out.", "HSE06 often makes so wide a gap too narrow, by a few tenths of an eV or, in the widest, by over 2 eV, so levels may lie further from one edge or both than is given, and one just inside the true gap may be missed.", "The remaining notes are on the crystal's structure and ground state.", "Its volume ends 5% smaller than in the measured structure from which it began. The calculation leaves out thermal and zero-point expansion."], "on_the_method": {"known_error": "Twenty donors' levels were 0.13 eV from measured ones on average, but the eight deeper than 0.1 eV were 0.3 off and the worst 1.2."}}, "run_times": {"this_property": ["Our DFT code, r²SCAN single point, 2 runs (68 atoms): 13 s (18 k-points) and 17 s (72 k-points) on 16 vCPUs.", "Our DFT code, r²SCAN single point with band energies, 3 runs (68 atoms): from 9 s (18 k-points, bands at 4 k-points) to 26 s (18 k-points, bands at 36 k-points) on 16 vCPUs (AMD EPYC), summing to 53 s.", "Our DFT code, HSE06 single point (68 atoms, 12 k-points): 82 s on 32 vCPUs (Intel Xeon).", "Our DFT code, r²SCAN DFPT Γ-point phonons, permittivity and Born charges with their ground state (68 atoms, 18 k-points, further k-points of its own for the field's response): 2.6 min on 16 vCPUs (AMD EPYC).", "pydefect, finite-size charge corrections, 17 runs: 2 to 3 s each on 4 vCPUs, summing to 36 s.", "Its runs, timed or not, include those on the perfect crystal, and the semilocal search for the defect's structures."]}}